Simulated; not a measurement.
{"series": "Crystals of M(C14H25N2)2(NMe2)2 (C14H25N2 is CC(=NC1CCCCC1)[N-]C1CCCCC1; NMe2 is C[N-]C)", "what_changes": "the metal M, or the crystal's form", "about": "These values are gathered from the members' own records, and the series may have further members that aren't given here. A pair of members is compared in the methods that have both. The methods disagree on it if two put it in opposite orders, each by more than any stated margin, and it's otherwise too close to tell if one is within that margin. Signs are counted likewise. A percentage is null where the mean size is within the margin. Agreement between methods doesn't show that they're right.", "quantities": [{"quantity": "the static energy of sublimation, in kJ/mol", "methods_and_checks": ["Plane-wave PAW DFT in VASP 6.6.1, at 520 eV, without spin–orbit coupling. rev-vdW-DF2 relaxed the crystal, with its cell and in its starting symmetry unless a mode at Γ proved clearly unstable, and the free molecule. r²SCAN-D4, r²SCAN+rVV10 and, in all but the dearest crystals, PBE0-D4 are single points on those structures. The compound is taken to stay this crystal and to evaporate whole: melting, other crystal forms, the loss of a ligand and decomposition weren't calculated, so a value doesn't show that it can be sublimed. In a check against measurements, rev-vdW-DF2 met our marks for enthalpies and temperatures, but missed our mark for changes between like compounds. They're mostly halides, carbonyls, cyclopentadienyls and β-diketonates, with no amide or alkoxide. Some vibrations, single points and gases' shapes were redone after its first scores. On 69 measured crystals the enthalpy's mean error was 13% in rev-vdW-DF2, 13% in r²SCAN-D4, 19% in r²SCAN+rVV10 and 11% in PBE0-D4, with biases of +8%, +3%, +17% and +3%. Part of that is the measurements', as two of one compound differ by 13% on average, in the 39 that have several. In rev-vdW-DF2 the change between 92 like pairs was off by 14 kJ/mol (81% of its mean size), with the right sign in 40 of the 53 changes of 10 kJ/mol or more. On 29, the kelvins at which a measured pressure is reached were off by 8%, 12%, 8% and 12%, in that order of methods, and the pressures by a mean 1.0, 1.6, 1.0 and 1.7 powers of ten. For the 16 metal-organics, hypothetical packings included, log10 of the calculated pressure over the measured one averaged +1.2, +1.9, +0.1 and +2.4, and 9 M(acac)3's entropies of sublimation were 12 to 20% too high, which r²SCAN+rVV10's high enthalpies offset. Hypothetical packings were off by 24% in 25 enthalpies and 15% in 6 temperatures, in rev-vdW-DF2. The worst temperature, ZrBr4's, was off by -44%."], "members": [{"member": "Ti(C14H25N2)2(NMe2)2 in P2_1, COD 4069375", "rev-vdW-DF2": 173.2, "r²SCAN-D4": 146.0, "r²SCAN+rVV10": 175.7, "PBE0-D4": 137.3}, {"member": "Zr(C14H25N2)2(NMe2)2 in P2_1/c, COD 4069376", "rev-vdW-DF2": 182.8, "r²SCAN-D4": 155.2, "r²SCAN+rVV10": 188.1, "PBE0-D4": 143.2}, {"member": "Hf(C14H25N2)2(NMe2)2 in P2_1/c, hypothetical, packed as its analogue in COD 4069376", "rev-vdW-DF2": 182.8, "r²SCAN-D4": 155.2, "r²SCAN+rVV10": 188.3, "PBE0-D4": 143.2}], "agreement": {"margin": 2.0, "all methods": {"on_each_member's_sign": {"agree": 3, "disagree": 0}, "on_each_pair's_order": {"agree": 2, "disagree": 0, "too_close_to_tell": 1}}, "r²SCAN-D4 against rev-vdW-DF2": {"on_each_member's_sign": {"agree": 3, "disagree": 0}, "on_each_pair's_order": {"agree": 2, "disagree": 0, "too_close_to_tell": 1}, "mean_difference": -27.5, "mean_absolute_difference_as_percent_of_the_mean_size": 15.3, "mean_absolute_difference_in_changes_between_members_as_percent_of_their_mean_size": 4.2}, "r²SCAN+rVV10 against rev-vdW-DF2": {"on_each_member's_sign": {"agree": 3, "disagree": 0}, "on_each_pair's_order": {"agree": 2, "disagree": 0, "too_close_to_tell": 1}, "mean_difference": 4.43, "mean_absolute_difference_as_percent_of_the_mean_size": 2.5, "mean_absolute_difference_in_changes_between_members_as_percent_of_their_mean_size": 31.2}, "PBE0-D4 against rev-vdW-DF2": {"on_each_member's_sign": {"agree": 3, "disagree": 0}, "on_each_pair's_order": {"agree": 2, "disagree": 0, "too_close_to_tell": 1}, "mean_difference": -38.4, "mean_absolute_difference_as_percent_of_the_mean_size": 21.4, "mean_absolute_difference_in_changes_between_members_as_percent_of_their_mean_size": 38.5}}}]}